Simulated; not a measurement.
{"formula": "Rb2NaAl6F21", "space_group": "C2", "property": "effective masses", "method": {"name": "r²SCAN without spin–orbit coupling or phonons, as the bare bands' conductivity masses, averaged over each edge's carriers at 300 K", "program": "The DFT code and BoltzTraP2 26.3.1", "known_error": "We have no test on bands as narrow as its holes', whose masses depend strongly on the functional, and whose real carriers often hop as small polarons, while in our tests the electrons' masses of 12 semiconductors were 8% off HSE06's."}, "notes": ["A carrier's mass is the harmonic mean over directions.", "The distance to the next band is the least at one k-point, among the states within 0.1 eV of the edge.", "A density-of-states mass gives the effective density of states at 300 K, and can lie under the conductivity mass where a band isn't parabolic.", "Values are capped at 50 mₑ. A heavier mass is only rough, and the interpolation's noise can make it far too light.", "The remaining notes are on the crystal's structure and ground state.", "The gap of a halide in r²SCAN is typically 25 to 35% too narrow, by our tests."], "structure": {"cell": {"a": 12.044, "b": 6.975, "c": 10.149, "beta": 113.2}, "sites": [["Rb", "4c", 0.1368, 0, 0.9067], ["Na", "2a", 0, 0.4787, 0], ["Al", "4c", 0.0635, 0.4651, 0.6909], ["Al", "4c", 0.1867, 0.2154, 0.31], ["Al", "4c", 0.1867, 0.716, 0.307], ["F", "2b", 0, 0.5127, 0.5], ["F", "4c", 0.0347, 0.6489, 0.2861], ["F", "4c", 0.0526, 0.2839, 0.3397], ["F", "4c", 0.1075, 0.2239, 0.1252], ["F", "4c", 0.1231, 0.4222, 0.8757], ["F", "4c", 0.1402, 0.717, 0.12], ["F", "4c", 0.1454, 0.9647, 0.3118], ["F", "4c", 0.1603, 0.2833, 0.6641], ["F", "4c", 0.1754, 0.6495, 0.712], ["F", "4c", 0.2308, 0.4656, 0.3133], ["F", "4c", 0.2305, 0.7045, 0.4989]], "relaxed_in": "r²SCAN", "starting_structure": "a measured one from the Crystallography Open Database"}, "values": {"electron_mass_mₑ": 0.56, "electron_masses_by_direction_mₑ": {"at 2° from a": 0.55, "along b": 0.56, "at 2° from the normal to the ab plane": 0.58}, "electron_density_of_states_mass_mₑ": 0.56, "effective_density_of_conduction_states_at_300_K_per_cm3": 1e+19, "conduction_bottom_at": "Γ", "distance_to_the_next_conduction_band_eV": 1.62, "hole_mass_mₑ": 25, "hole_masses_by_direction_mₑ": {"at 17° from the normal to the ab plane": 18, "along b": 18, "at 17° from a": "over 50"}, "hole_density_of_states_mass_mₑ": 16, "effective_density_of_valence_states_at_300_K_per_cm3": 1.6e+21, "valence_top_at": "Γ", "distance_to_the_next_valence_band_eV": 0.01}, "ground_state": {"method": "r²SCAN", "program": "dft", "energy_above_hull_meV_per_atom": 1, "magnetic_order": "none"}, "notes_on_the_results": {"notes": ["Holes, whose edge lies at Γ: 17.6 mₑ at 17° from the normal to the ab plane, 18.1 along b and 120 at 17° from a, with a harmonic mean of 24.9. Their density-of-states mass, with all bands and valleys, is 15.8 mₑ. At the edge's own wavevector, the next band lies 0.07 eV lower. Among the states within 0.1 eV of the edge, that vertical distance falls to about 0.01 eV."]}, "run_times": {"this_property": ["r²SCAN single point with band energies, 5 runs (30 atoms, 24 k-points): from 22 s (bands at 46 k-points) to 70 s (bands at 320 k-points) on 16 vCPUs (AMD EPYC), summing to 3.9 min.", "r²SCAN single point with band energies (30 atoms, 24 k-points, bands at 1 k-point): 18 s on 4 vCPUs (AMD EPYC).", "BoltzTraP2, band interpolation and Boltzmann transport (30 atoms, 13 bands, 305 irreducible k-points): 6 s on 4 vCPUs (Intel Xeon).", "Together these used 65 vCPU-minutes."]}}